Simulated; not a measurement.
{"formula": "Tb2Rh3Sn5", "space_group": "Cmc2_1", "property": "surface energy and work function", "of": {"face": "(0 0 1)", "terminations": ["TbRh, with TbSn at 0.21 Å beneath it as cut", "Sn, with RhSn at 0.59 Å beneath it as cut"]}, "method": {"name": "r²SCAN on a slab", "program": "our DFT code", "known_error": "In our r²SCAN tests, work functions were 0.2 eV too low on average and up to 0.7 (37 faces of 16 crystals), and five elements' mean surface energies within 21% of measurement; compounds' are untested."}, "notes": ["The surface stress is rough: in our test on one face of a metal, it went from 0.8 to 1.9 N/m with the mesh and the thickness.", "The cut breaks 13.7 Tb–Sn (3.14 to 3.67 Å), 10.3 Rh–Sn (2.69 to 2.81 Å), 6.9 Tb–Rh (3.06 to 3.24 Å) and 5.2 Sn–Sn (3.09 to 3.29 Å) bonds per nm², for the two new faces together.", "The slab's two sides differ, so its energy and stress are their means, and any pair of numbers is in the order of the terminations.", "The slab is bare and stoichiometric. A learned potential (PET-OMat) chose its cut and starting positions, from which r²SCAN relaxed it, with its middle held. A reconstruction may have been missed, and no other thickness was tried.", "The values leave out spin–orbit coupling.", "The remaining notes are on the crystal's structure and ground state.", "Tb is calculated as trivalent, with its 4f electrons held in the core, so their moment and levels are left out. Its PAW file is pslibrary's, regenerated with an added f projector that was set by agreement with VASP.", "The ground state's values with spin–orbit coupling are our DFT code's without it, plus the changes that VASP finds in r²SCAN, since our DFT code can't add it with our PAW files that hold 4f electrons in the core."], "values": {"mean_surface_energy_J_per_m2": 1.27, "work_function_eV": [3.48, 4.57], "mean_tensile_surface_stress_averaged_over_directions_N_per_m": 1.2, "outer_atoms_move_out_from_slab_middle_A": [{"Rh": -0.23, "Tb": -0.33}, {"Sn": -0.11}]}, "structure": {"cell": {"a": 4.414, "b": 26.386, "c": 7.22}, "sites": [["Tb", "4a", 0, 0.0246, 0], ["Tb", "4a", 0, 0.3282, 0.0212], ["Rh", "4a", 0, 0.1064, 0.7457], ["Rh", "4a", 0, 0.2776, 0.529], ["Rh", "4a", 0, 0.4494, 0.7778], ["Sn", "4a", 0, 0.0962, 0.3754], ["Sn", "4a", 0, 0.2053, 0.8145], ["Sn", "4a", 0, 0.2101, 0.2417], ["Sn", "4a", 0, 0.3799, 0.4931], ["Sn", "4a", 0, 0.4525, 0.1615]], "relaxed_in": "r²SCAN", "starting_structure": "a calculated one from the Materials Project", "slab": {"atoms": 40, "thickness_A": 14.4, "surface_cell": {"a": 4.41, "b": 13.38, "gamma": 99.5}}}, "ground_state": {"method": "r²SCAN", "program": "our DFT code", "energy_above_hull_meV_per_atom": 0, "magnetic_order_without_4f_moments": "none"}, "notes_on_the_results": {"notes": ["Another cut of this face gives 1.22 J/m², as the mean of its two sides."]}, "run_times": {"this_property": ["The learned potential PET-OMat, first guess at the structure, which DFT may not use (20 atoms): 7 s on 4 vCPUs (Intel Xeon).", "The learned potential PET-OMat, screening and relaxations of candidate slabs, 3 runs (at most 112 atoms): from 43 s (1 face) to 3.6 min (14 faces) on 16 vCPUs, summing to 5.9 min.", "Our DFT code, r²SCAN relaxation in a fixed cell, 6 runs (cell with vacuum): from 39 s (20 atoms, 45 k-points, 6 steps) to 15 min (100 atoms, 10 k-points, 11 steps) on 16 vCPUs, summing to 26 min.", "Our DFT code, r²SCAN single point, 10 runs: from 43 s (20 atoms, 104 k-points, cell with vacuum) to 8.2 min (40 atoms, 65 k-points, cell with vacuum) on 16 vCPUs, summing to 39 min.", "Together these used 19 vCPU-hours.", "These runs were for 6 cuts of its faces together."]}}